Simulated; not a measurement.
{"formula": "Sr3Mg2Cu2As4", "space_group": "P-3m1", "property": "relaxed structure and formation energy", "method": {"name": "r²SCAN", "program": "dft", "known_error": "On compounds other than oxides and halides in our tests, it missed measured formation enthalpies by 0.06 eV per atom and volumes by 1.6% on average. Its competing phases and elements may have used any of our builds. Put on one zero, their energies agreed within 0.13 meV per atom in nine of ten, but about one magnetic run in fifty ended in another state."}, "notes": ["A learned potential took the relaxation's first steps, and DFT finished it. No distortion of lower symmetry was looked for, except any that an order of spins or orbitals brings, so the crystal may be unstable against one.", "The hull is built from a list of measured and predicted phases of these elements, in the same method. Most of those were relaxed by a learned potential and then loosely by DFT, which in a few left the potential's cell as it was.", "In our tests the cohesive energies of 22 transition metals missed by 0.4 eV per atom on average, and a compound carries its elements' errors in proportion.", "A label such as Sr1 counts that element's sites, in the structure's order.", "Our list of phases has no other structure of this formula, so none was compared."], "caution": "Some of these results are doubtful; see the notes after them.", "structure": {"cell": {"a": 4.317, "c": 15.979}, "sites": [["Sr", "1a", 0, 0, 0], ["Sr", "2c", 0, 0, 0.265], ["Mg", "2d", "1/3", "2/3", 0.4405], ["Cu", "2d", "1/3", "2/3", 0.867], ["As", "2d", "1/3", "2/3", 0.1325], ["As", "2d", "1/3", "2/3", 0.6113]], "relaxed_in": "r²SCAN", "before_relaxation": {"source": "a calculated one from the Alexandria database", "space_group": "P-3m1", "cell": {"a": 4.352, "c": 16.055}, "sites": [["Sr", "1a", 0, 0, 0], ["Sr", "2c", 0, 0, 0.2652], ["Mg", "2d", "1/3", "2/3", 0.4405], ["Cu", "2d", "1/3", "2/3", 0.8668], ["As", "2d", "1/3", "2/3", 0.1326], ["As", "2d", "1/3", "2/3", 0.612]]}}, "values": {"formation_energy_eV_per_atom": -1.035, "energy_above_hull_meV_per_atom": 7, "cohesive_energy_eV_per_atom": 3.59, "band_gap_eV": 0.59, "gap_is_direct": false, "least_direct_gap_eV": 0.87, "density_g_per_cm3": 4.75, "volume_Å3_per_atom": 23.44, "magnetic_order": "none", "dimensions_of_bonding": 3, "is_polar": false, "nearest_neighbours_Å": {"Cu–As": 2.49, "Mg–As": 2.63, "Sr–As": 3.18}, "neighbours": {"Sr1": "6 As at 3.27 Å and 6 Cu at 3.27 Å [SrAs₆ octahedron, angles 83 to 97°]", "Sr2": "6 As (3 at 3.18 and 3 at 3.27 Å) and 3 Cu at 3.27 Å [SrAs₆ octahedron, angles 83 to 96°]", "Mg": "4 As (3 at 2.63 and 1 at 2.73 Å) [MgAs₄ tetrahedron]", "Cu": "3 As at 2.49 Å [CuAs₃ trigonal plane]", "As1": "3 Cu at 2.49 Å and 6 Sr at 3.27 Å", "As2": "4 Mg (3 at 2.63 and 1 at 2.73 Å) and 3 Sr at 3.18 Å"}, "shortest_distances_of_other_pairs_Å": {"Mg–Mg": 3.14, "Sr–Mg": 3.75}, "lowest_mixture_of_other_formulas": [{"formula": "SrCuAs", "space_group": "P6_3/mmc", "share_of_atoms": 0.545, "formation_energy_eV_per_atom": -0.944, "structure_is_from": "the Materials Project"}, {"formula": "SrMg2As2", "space_group": "P-3m1", "share_of_atoms": 0.455, "formation_energy_eV_per_atom": -1.161, "structure_is_from": "the Materials Project"}], "energy_above_that_mixture_meV_per_atom": 7}, "notes_on_the_results": {"notes": ["With a gap as narrow as this crystal's, r²SCAN can put the wrong valley lowest, as it does in Ge.", "Through its 6 As, Sr1 shares faces with 2 Sr, edges with 6 Sr and 6 Cu, and corners with 12 Sr (Sr–As–Sr 135°) and 6 Cu. Through its 6 As, Sr2 shares a face with 1 Sr, edges with 6 Sr, 3 Mg and 3 Cu, and corners with 6 Sr (Sr–As–Sr 135°), 6 Mg and 3 Cu. Through its 4 As, Mg shares edges with 3 Sr and 3 Mg, and corners with 6 Sr and 6 Mg (Mg–As–Mg 111°). Through its 3 As, Cu shares edges with 6 Sr, and corners with 6 Sr and 6 Cu (Cu–As–Cu 120°).", "The formation energy is relative to fcc Sr (ferromagnetic in r²SCAN, unlike the real metal; the moments lower that metal by about 8 meV per Sr atom), hcp Mg, fcc Cu and black As (not its usual form).", "No moments survive from a start with parallel spins.", "The band gap is indirect, from Γ to L. The least direct gap lies at Γ.", "At its size, the gap in r²SCAN is typically 20 to 40% too narrow, by our tests, and can be under half the real one."]}, "run_times": {"relaxation_and_ground_state": ["The learned potential PET-MAD, first guess at the structure, which DFT may not use (11 atoms): 9 s on 4 vCPUs (Intel Xeon).", "r²SCAN single point, 3 runs (11 atoms): from 12 s (225 k-points) to 17 s (54 k-points, spin-polarised) on 4 vCPUs (AMD EPYC), summing to 45 s.", "r²SCAN relaxation (11 atoms, 98 k-points, 5 steps): 21 s on 4 vCPUs (AMD EPYC).", "r²SCAN single point with band energies (11 atoms, 98 k-points, bands at 80 k-points): 13 s on 16 vCPUs (AMD EPYC).", "r²SCAN single point with band energies, 2 runs (11 atoms, 98 k-points, bands at 21 k-points): 14 to 20 s each on 4 vCPUs (AMD EPYC).", "Together these used 11 vCPU-minutes."]}}